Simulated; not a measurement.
{"material": "amorphous SiO₂/largely crystalline HfO₂ with an oxide layer of 75% Ge and 25% Mg", "family": "dipole layers between amorphous silica and largely crystalline hafnia", "design": {"dopant": "Mg", "codopant": "Ge", "share": 75}, "added_cations_1e14_per_cm2": {"Ge": 5.44, "Mg": 1.81}, "method": "Learned potentials made this structure. NEP89 quenched the two films, and PET-MAD relaxed them, and then, with every mass set to 25 u, melted the middle of the stack at 5000 K, held it at 3200 K for 4.5 ps, cooled it to 1400 K in 9 ps and then to 100 K, and relaxed it. r²SCAN at 500 eV (PAW, Γ point, dipole correction) then relaxed it for up to 12 steps, towards 0.12 eV/Å. Atoms tagged 0 stayed where the potentials put them, and those tagged 2 moved as one body. The undoped stacks' and crystalline oxides' values were calculated beforehand in the DFT code, with the same PAW files. A threshold shift is the vacuum step of a blank, which is the same stack with a layer of HfO₂, less this stack's.", "check_against_measurements": "This method missed its check: for six elements, differences between mean shifts were 0.32 V off, where 0.25 was allowed and predicting no change gives 0.44. That supports a large change's direction, and not its size. The other quantities are unchecked. No measured shift was compared for Ge.", "limits": "There is no silicon channel, gate metal or fixed charge, and the layer was put at the interface by hand. The potentials have no explicit long-range electrostatics. PET-MAD's energies favour large dipoles more than r²SCAN's do, so it probably exaggerates differences between layers. The slab's free faces can set its gap. The melt's height is fixed by an assumed volume for each oxide, which the added thickness mostly repeats.", "note": "This is one small glass. Its step scatters from glass to glass by 0.6 to 1.2 V, depending on the layer, so only the mean of many is a prediction. A state's shares are as the DFT code divides it among the atoms, and another division would give other shares.", "zero_of_the_shifts": "The blank only adds HfO₂ to HfO₂, which should shift nothing, yet its vacuum step lies 0.26 ± 0.05 V from that of the stack with no layer, for an unknown cause. So the zero of these shifts is unsure by about that much, and those from the blank were mostly more negative than the measured ones. This layer's mean shift is negative from the blank and positive from the stack with no layer, so the calculation doesn't show which way it moves a threshold.", "threshold_shift_of_all_cells_V": {"mean": -0.193, "standard_error": 0.07, "cells": 127, "mean_from_the_stack_with_no_layer": 0.063}, "r2SCAN": {"vacuum_step_hafnia_less_silica_eV": -0.957, "slab_gap_eV": 3.991, "highest_filled_state_shares": {"Si": 0.0, "O": 0.96, "Hf": 0.04, "Mg": 0.0, "Ge": 0.0}, "lowest_empty_state_shares": {"Si": 0.02, "O": 0.62, "Hf": 0.2, "Mg": 0.01, "Ge": 0.15}, "threshold_shift_V": 0.106, "largest_force_left_eV_per_angstrom": 0.094, "dopants": {"Ge": {"effective_coordination_number": 3.97, "oxygen_bond_angstrom": 1.754, "share_of_its_oxygens_on_Si": 0.23, "share_of_its_oxygens_on_Hf": 0.68}, "Mg": {"effective_coordination_number": 4.23, "oxygen_bond_angstrom": 2.014, "share_of_its_oxygens_on_Si": 0.22, "share_of_its_oxygens_on_Hf": 0.78}}, "Si_O_Si_bridges": 43, "oxygens_on_one_Si": 10, "O_O_bonds": 0}, "structure_from_the_learned_potentials": {"cell_angstrom": [10.5, 10.5, 29.0], "elements": "Si O Si O O O O O O Si O O O O Si Si O Si O Si O O O O Si O Si Si O O Si O O Si Si Si O O O Si O Si O O O Si Si Si Si O O O O O O O O O O O Si Si O O Si O O Si O O O O O O O Hf Hf O O Hf O O O Hf O O Hf O Hf O O Hf O Hf O O Hf Hf O O Hf O O Hf O O O O Hf Hf Hf O O O O O Hf O Hf O O O O O O O O Hf Hf O O O Hf Hf Hf O O O O O O Hf Hf O O Mg O O O O O O Ge Ge O Mg Ge O O O O Ge Ge O Ge O", "tags": "0001010000110101000111100111100111110110010100100001100100011101111000111121211111212121212121111122121121212222111221222221121112212212122212221111111111111111111111", "positions_angstrom": [[9.522, 5.212, 6.531], [1.116, 10.161, 7.742], [8.882, 2.516, 6.524], [0.074, 0.779, 13.031], [2.77, 6.05, 5.699], [8.444, 2.462, 12.93], [8.828, 3.955, 5.748], [6.67, 3.954, 9.097], [2.35, 8.626, 5.817], [1.227, 9.735, 6.152], [7.093, 5.601, 12.222], [8.748, 4.446, 10.375], [7.623, 1.512, 6.257], [4.177, 8.324, 10.126], [9.323, 7.994, 6.471], [3.404, 4.442, 9.254], [2.025, 3.406, 5.436], [4.542, 7.228, 8.982], [2.175, 1.933, 7.487], [10.06, 2.322, 12.923], [8.49, 1.078, 10.714], [1.029, 1.734, 9.853], [0.017, 3.136, 11.584], [5.944, 7.46, 8.163], [6.15, 8.318, 6.783], [4.377, 2.285, 15.975], [8.412, 5.735, 11.306], [9.777, 7.76, 9.622], [2.918, 0.134, 9.388], [8.635, 5.38, 7.899], [1.447, 2.0, 6.03], [6.965, 9.465, 10.514], [6.312, 2.366, 11.064], [6.041, 9.802, 11.823], [6.571, 5.161, 13.72], [1.429, 2.969, 10.834], [1.71, 0.561, 5.309], [4.251, 3.112, 9.615], [4.676, 0.002, 11.331], [3.375, 7.465, 6.267], [9.518, 6.581, 5.689], [7.495, 1.65, 11.896], [7.717, 8.217, 6.363], [4.302, 5.751, 9.62], [3.365, 7.484, 7.892], [2.111, 4.739, 6.412], [0.52, 6.688, 12.105], [8.258, 4.146, 8.874], [6.875, 0.624, 7.424], [3.033, 4.495, 7.708], [9.944, 7.774, 7.977], [6.853, 0.398, 12.701], [8.465, 8.11, 15.147], [5.924, 9.937, 6.876], [8.842, 2.826, 8.122], [9.598, 9.314, 10.049], [4.935, 7.755, 5.812], [0.576, 4.932, 6.911], [10.242, 9.147, 5.783], [0.539, 7.194, 10.538], [8.27, 10.212, 9.879], [5.802, 2.681, 9.559], [5.98, 1.523, 8.416], [8.47, 6.973, 10.233], [3.452, 9.721, 10.604], [9.612, 5.933, 12.374], [5.763, 8.486, 12.715], [1.67, 0.915, 8.639], [10.326, 1.927, 6.153], [8.086, 10.448, 8.269], [1.965, 4.244, 9.998], [2.317, 9.528, 11.755], [2.9, 8.345, 18.303], [3.395, 8.219, 14.534], [1.429, 4.69, 23.686], [10.221, 4.116, 19.922], [8.434, 6.135, 22.156], [5.791, 3.793, 13.796], [8.384, 8.998, 20.086], [10.12, 10.232, 19.564], [5.719, 8.813, 15.607], [5.023, 0.151, 19.926], [6.677, 2.299, 21.68], [1.532, 6.99, 18.481], [1.422, 2.246, 23.624], [1.431, 0.304, 20.025], [3.178, 3.542, 23.263], [5.332, 6.213, 14.211], [6.679, 3.549, 23.267], [2.636, 0.308, 14.716], [4.932, 9.94, 23.683], [5.53, 2.637, 17.633], [10.176, 7.542, 21.666], [2.597, 8.893, 16.232], [8.469, 0.978, 20.072], [1.354, 3.112, 19.778], [6.91, 10.311, 19.494], [8.578, 7.42, 18.871], [6.682, 10.269, 21.87], [8.435, 9.947, 23.681], [1.239, 4.3, 16.498], [3.182, 5.013, 21.871], [8.417, 2.896, 16.32], [10.261, 7.341, 15.336], [10.178, 10.268, 21.859], [7.092, 6.368, 17.783], [3.177, 2.292, 21.675], [6.987, 3.882, 18.443], [4.932, 0.884, 22.161], [10.182, 8.796, 23.249], [1.43, 0.88, 22.148], [10.171, 2.296, 21.669], [7.96, 0.226, 15.595], [7.668, 5.309, 14.917], [8.764, 5.781, 19.987], [8.43, 2.254, 23.632], [4.932, 6.131, 22.16], [4.189, 2.741, 18.981], [3.183, 8.794, 23.253], [6.692, 7.547, 21.674], [3.185, 7.54, 21.67], [3.184, 10.265, 21.862], [4.926, 4.692, 23.691], [10.285, 5.283, 15.455], [9.771, 0.587, 17.784], [1.431, 7.499, 23.619], [10.148, 4.273, 17.932], [1.346, 9.851, 13.434], [8.485, 4.898, 16.648], [8.442, 7.503, 23.631], [6.681, 5.02, 21.877], [9.501, 6.787, 17.211], [8.43, 0.888, 22.154], [1.431, 6.126, 22.152], [3.019, 4.106, 19.762], [4.925, 2.249, 23.637], [1.567, 7.035, 16.465], [4.937, 7.5, 23.629], [8.431, 4.697, 23.688], [10.181, 5.014, 21.867], [0.069, 8.321, 18.91], [6.687, 8.797, 23.259], [10.177, 3.543, 23.259], [1.433, 9.94, 23.674], [1.263, 5.688, 20.068], [3.186, 10.192, 19.341], [0.372, 3.199, 14.047], [7.392, 9.01, 17.823], [4.762, 5.554, 19.756], [1.678, 5.622, 12.509], [2.443, 2.907, 12.161], [5.084, 4.606, 16.99], [8.456, 1.28, 16.897], [7.392, 9.131, 16.043], [2.419, 5.014, 17.964], [4.498, 4.218, 15.126], [1.761, 4.068, 13.333], [3.122, 0.113, 17.285], [0.789, 9.177, 15.422], [1.546, 2.372, 16.546], [0.508, 7.877, 13.252], [5.086, 7.934, 14.212], [5.884, 5.299, 18.438], [2.582, 4.414, 14.84], [2.879, 1.384, 16.093], [6.895, 1.145, 17.881]]}, "structure_after_r2SCAN": {"cell_angstrom": [10.5, 10.5, 29.0], "elements": "Si O Si O O O O O O Si O O O O Si Si O Si O Si O O O O Si O Si Si O O Si O O Si Si Si O O O Si O Si O O O Si Si Si Si O O O O O O O O O O O Si Si O O Si O O Si O O O O O O O Hf Hf O O Hf O O O Hf O O Hf O Hf O O Hf O Hf O O Hf Hf O O Hf O O Hf O O O O Hf Hf Hf O O O O O Hf O Hf O O O O O O O O Hf Hf O O O Hf Hf Hf O O O O O O Hf Hf O O Mg O O O O O O Ge Ge O Mg Ge O O O O Ge Ge O Ge O", "tags": "0001010000110101000111100111100111110110010100100001100100011101111000111121211111212121212121111122121121212222111221222221121112212212122212221111111111111111111111", "positions_angstrom": [[9.522, 5.212, 6.531], [1.116, 10.161, 7.742], [8.882, 2.516, 6.524], [0.105, 0.84, 12.958], [2.77, 6.05, 5.699], [8.476, 2.509, 12.904], [8.828, 3.955, 5.748], [6.67, 3.954, 9.097], [2.35, 8.626, 5.817], [1.227, 9.735, 6.152], [7.167, 5.698, 12.148], [8.777, 4.478, 10.352], [7.623, 1.512, 6.257], [4.2, 8.347, 10.101], [9.323, 7.994, 6.471], [3.408, 4.446, 9.248], [2.025, 3.406, 5.436], [4.542, 7.228, 8.982], [2.175, 1.933, 7.487], [10.09, 2.38, 12.884], [8.517, 1.127, 10.693], [1.016, 1.724, 9.847], [0.033, 3.196, 11.544], [5.944, 7.46, 8.163], [6.15, 8.318, 6.783], [4.526, 2.357, 15.803], [8.494, 5.792, 11.259], [9.841, 7.819, 9.606], [2.96, 0.17, 9.346], [8.635, 5.38, 7.899], [1.447, 2.0, 6.03], [7.033, 9.487, 10.483], [6.321, 2.374, 11.057], [6.102, 9.827, 11.773], [6.688, 5.218, 13.637], [1.43, 2.979, 10.79], [1.71, 0.561, 5.309], [4.253, 3.117, 9.606], [4.74, 0.03, 11.274], [3.375, 7.465, 6.267], [9.518, 6.581, 5.689], [7.521, 1.685, 11.887], [7.717, 8.217, 6.363], [4.297, 5.757, 9.627], [3.365, 7.484, 7.892], [2.111, 4.739, 6.412], [0.621, 6.727, 12.02], [8.258, 4.146, 8.874], [6.875, 0.624, 7.424], [3.033, 4.495, 7.708], [9.944, 7.774, 7.977], [6.9, 0.412, 12.675], [8.604, 8.207, 14.939], [5.924, 9.937, 6.876], [8.842, 2.826, 8.122], [9.672, 9.375, 10.032], [4.935, 7.755, 5.812], [0.576, 4.932, 6.911], [10.242, 9.147, 5.783], [0.629, 7.238, 10.459], [8.328, 10.252, 9.868], [5.802, 2.681, 9.557], [5.98, 1.523, 8.416], [8.542, 7.035, 10.207], [3.506, 9.76, 10.556], [9.715, 5.976, 12.304], [5.836, 8.477, 12.603], [1.67, 0.915, 8.639], [10.326, 1.927, 6.153], [8.086, 10.448, 8.269], [1.953, 4.255, 9.954], [2.366, 9.588, 11.686], [3.099, 8.441, 18.157], [3.509, 8.261, 14.421], [1.592, 4.806, 23.481], [10.384, 4.224, 19.744], [8.598, 6.251, 21.951], [5.956, 3.828, 13.699], [8.556, 9.102, 19.897], [10.29, 10.322, 19.357], [5.856, 8.878, 15.458], [5.199, 0.281, 19.728], [6.841, 2.415, 21.475], [1.737, 7.09, 18.33], [1.586, 2.362, 23.419], [1.591, 0.407, 19.824], [3.341, 3.658, 23.058], [5.428, 6.235, 14.142], [6.842, 3.665, 23.062], [2.738, 0.377, 14.574], [5.096, 10.057, 23.478], [5.677, 2.72, 17.459], [10.339, 7.658, 21.46], [2.732, 8.979, 16.097], [8.644, 1.079, 19.86], [1.507, 3.215, 19.578], [7.082, 10.409, 19.301], [8.734, 7.53, 18.685], [6.846, 10.385, 21.665], [8.598, 10.063, 23.476], [1.383, 4.379, 16.375], [3.346, 5.129, 21.666], [8.588, 2.985, 16.145], [10.39, 7.406, 15.192], [10.342, 10.384, 21.654], [7.222, 6.473, 17.634], [3.34, 2.408, 21.47], [7.141, 3.972, 18.26], [5.096, 1.0, 21.956], [10.346, 8.912, 23.044], [1.593, 0.996, 21.943], [10.334, 2.412, 21.464], [8.073, 0.326, 15.394], [7.809, 5.416, 14.792], [8.93, 5.886, 19.79], [8.594, 2.37, 23.427], [5.096, 6.248, 21.954], [4.344, 2.828, 18.804], [3.347, 8.91, 23.048], [6.856, 7.663, 21.469], [3.349, 7.656, 21.465], [3.348, 10.381, 21.657], [5.09, 4.809, 23.486], [10.449, 5.364, 15.297], [9.922, 0.649, 17.563], [1.595, 7.615, 23.414], [10.288, 4.375, 17.76], [1.399, 9.936, 13.352], [8.616, 4.98, 16.516], [8.605, 7.619, 23.426], [6.845, 5.136, 21.672], [9.605, 6.878, 17.019], [8.593, 1.004, 21.949], [1.595, 6.243, 21.947], [3.184, 4.18, 19.606], [5.088, 2.366, 23.432], [1.706, 7.126, 16.339], [5.101, 7.616, 23.424], [8.595, 4.813, 23.483], [10.344, 5.13, 21.662], [0.238, 8.408, 18.693], [6.851, 8.913, 23.054], [10.341, 3.659, 23.054], [1.596, 10.057, 23.469], [1.43, 5.775, 19.886], [3.364, 10.305, 19.169], [0.446, 3.241, 13.985], [7.562, 9.109, 17.624], [4.907, 5.645, 19.578], [1.773, 5.655, 12.412], [2.469, 2.906, 12.087], [5.237, 4.682, 16.82], [8.602, 1.363, 16.7], [7.538, 9.219, 15.844], [2.589, 5.107, 17.796], [4.622, 4.278, 14.979], [1.822, 4.104, 13.243], [3.288, 0.196, 17.128], [0.904, 9.247, 15.307], [1.718, 2.456, 16.434], [0.626, 7.929, 13.138], [5.19, 7.954, 14.114], [6.03, 5.383, 18.263], [2.707, 4.452, 14.701], [3.03, 1.464, 15.94], [7.057, 1.239, 17.691]]}, "run_times": ["melt and quench of 2 cells with the learned potential PET-MAD, 64 runs (166 atoms): 1,960 to 6,501 s each on 4 vCPUs (AMD EPYC, Intel Xeon).", "r²SCAN relaxation, 128 runs (166 atoms): 92 to 930 s each on 16 vCPUs (AMD EPYC, Intel Xeon).", "HSE06 single point, 4 runs (166 atoms): 463 to 975 s each on 16 vCPUs (AMD EPYC, Intel Xeon)."]}